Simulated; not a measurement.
{"formula": "Ba6Ni7F26", "space_group": "Immm", "property": "relaxed structure and formation energy", "method": {"name": "r²SCAN+U (U = 2.4 eV on Ni)", "program": "dft", "known_error": "On oxides and halides with a U in our tests, it missed measured formation enthalpies by 0.03 eV per atom and volumes by 1% on average. Its competing phases and elements may have used any of our builds. Put on one zero, their energies agreed within 0.13 meV per atom in nine of ten, but about one magnetic run in fifty ended in another state."}, "notes": ["A learned potential took the relaxation's first steps, and DFT finished it. No distortion of lower symmetry was looked for, except any that an order of spins or orbitals brings, so the crystal may be unstable against one.", "The hull is built from a list of measured and predicted phases of these elements, in the same method. Most of those were relaxed by a learned potential and then loosely by DFT, which in a few left the potential's cell as it was.", "The energies of the metals with a U, and of O₂, F₂ and Cl₂, each have a shift that is fitted to measured formation enthalpies.", "In our tests on fluorides of Cr and Co, the method favoured the metal's higher valence by about 0.2 eV per metal atom, which bears on the energy above the hull.", "A label such as Ba1 counts that element's sites, in the structure's order.", "The formation energy is relative to bcc Ba, Ni's fitted energy and F₂'s fitted energy.", "Our list of phases has no other structure of this formula, so none was compared.", "In our tests on five chlorides and bromides, the gap in r²SCAN with a U was up to 1.5 eV too narrow. We have tested no fluoride, whose gap may be several eV too narrow.", "r²SCAN+U can choose the wrong magnetic order, or give one to a crystal that really has none."], "values": {"formation_energy_eV_per_atom": -3.204, "energy_above_hull_meV_per_atom": 0, "band_gap_eV": 4.62, "gap_is_direct": true, "least_direct_gap_eV": 4.62, "density_g_per_cm3": 5.33, "volume_Å3_per_atom": 13.82, "magnetic_order": "ferrimagnetic", "kind_of_order_is_decided_in_this_method": true, "net_moment_μB_per_formula_unit": 2.0, "dimensions_of_bonding": 3, "is_polar": false, "nearest_neighbours_Å": {"Ni–F": 1.95, "Ba–F": 2.59}, "neighbours": {"Ba1": "12 F at 2.68 to 2.98 Å [BaF₁₂ cuboctahedron]", "Ba2": "12 F at 2.59 to 3.23 Å [1 more F at 3.36 Å]", "Ni1, Ni2, Ni3 and Ni4": "6 F at 1.95 to 2.14 Å [NiF₆ octahedron, angles 83 to 101°]", "F1": "2 Ni at 2.00 Å (93° apart) and 2 Ba at 3.04 Å", "F2 and F5": "2 Ni at 1.98 to 2.14 Å (178 to 180° apart) and 4 Ba at 2.94 to 3.23 Å", "F3": "3 Ni (2 at 2.02 and 1 at 2.03 Å)", "F4 and F7": "1 Ni at 1.95 to 1.98 Å and 3 Ba at 2.59 to 2.99 Å", "F6": "2 Ni at 1.99 and 2.01 Å (128° apart) and 2 Ba at 2.78 Å"}, "shortest_distances_of_other_pairs_Å": {"Ni–Ni": 2.9, "Ba–Ni": 3.51}, "lowest_mixture_of_other_formulas": [{"formula": "Ba2Ni3F10", "space_group": "C2/m", "share_of_atoms": 0.769, "formation_energy_eV_per_atom": -3.089, "structure_is_from": "the Materials Project"}, {"formula": "Ba2NiF6", "space_group": "I4/mmm", "share_of_atoms": 0.231, "formation_energy_eV_per_atom": -3.582, "structure_is_from": "the Materials Project"}], "energy_above_that_mixture_meV_per_atom": -1}, "structure": {"cell": {"a": 5.867, "b": 12.201, "c": 15.056}, "sites": [["Ba", "4i", 0, 0, 0.1463], ["Ba", "8l", 0, 0.2387, 0.3517], ["Ni", "2b", 0, 0.5, 0.5], ["Ni", "4f", 0.2525, 0.5, 0], ["Ni", "4g", 0, 0.2322, 0], ["Ni", "4j", 0.5, 0, 0.274], ["F", "4i", 0, 0, 0.4091], ["F", "4j", 0.5, 0, 0.1317], ["F", "4j", 0.5, 0, 0.4089], ["F", "8l", 0, 0.2204, 0.1289], ["F", "8n", 0.2507, 0.1121, 0], ["F", "8n", 0.2623, 0.3356, 0], ["F", "16o", 0.2351, 0.385, 0.2429]], "relaxed_in": "r²SCAN+U (U = 2.4 eV on Ni)", "before_relaxation": {"source": "a guess, made by putting other elements into another crystal's structure, and relaxing or resizing it with learned potentials", "space_group": "Immm", "cell": {"a": 5.838, "b": 12.14, "c": 15.085}, "sites": [["Ba", "4i", 0, 0, 0.1459], ["Ba", "8l", 0, 0.2383, 0.3517], ["Ni", "2b", 0, 0.5, 0.5], ["Ni", "4f", 0.2521, 0.5, 0], ["Ni", "4g", 0, 0.2327, 0], ["Ni", "4j", 0.5, 0, 0.2738], ["F", "4i", 0, 0, 0.409], ["F", "4j", 0.5, 0, 0.1314], ["F", "4j", 0.5, 0, 0.4085], ["F", "8l", 0, 0.2211, 0.1283], ["F", "8n", 0.2512, 0.1127, 0], ["F", "8n", 0.263, 0.336, 0], ["F", "16o", 0.2347, 0.3847, 0.2438]]}}, "notes_on_the_results": {"notes": ["Through its 12 F, Ba1 shares faces with 5 Ba and 6 Ni, edges with 2 Ba, and corners with 6 Ba. Through its 12 F, Ba2 shares faces with 3 Ba and 4 Ni, edges with 3 Ba and 2 Ni, and corners with 6 Ba and 2 Ni. Through its 6 F, each Ni shares faces with 0 to 8 Ba, edges with 0 to 4 Ba and 0 to 2 Ni, and corners with 0 to 4 Ba and 3 to 6 Ni (Ni–F–Ni 128 to 180°).", "The relaxed crystal is itself among the listed phases, one built by analogy with a form of Ba₆Mg₇F₂₆.", "Occupations of the d shells' natural orbitals, out of 1 for each spin, with U = 2.4 eV on Ni: Ni1, majority 1.00 × 3, 0.99 × 2 and minority 1.00 × 3, 0.11 × 2; Ni2, majority 1.00 × 5 and minority 1.00 × 3, 0.11, 0.10; Ni3, majority 1.00 × 4, 0.99 and minority 1.00 × 3, 0.12, 0.09; Ni4, majority 1.00 × 5 and minority 1.00 × 3, 0.11, 0.09.", "The band gap is direct, at the zone-boundary point k = (0.5, 0, 0.5). Both edges of the gap belong to the majority spin. The conduction bands are as low at the zone-boundary point k = (0.5, 0.5, 0), to within 0.01 eV. Here k is in the reciprocal axes of the conventional cell."]}, "run_times": {"relaxation_and_ground_state": ["The learned potential PET-OMat, first guess at the structure, which DFT may not use (39 atoms): 14 s on 4 vCPUs (AMD EPYC).", "r²SCAN+U single point, 55 runs (spin-polarised): from 15 s (39 atoms, 24 k-points, light settings) to 1.8 min (78 atoms, 40 k-points) on 16 vCPUs, summing to 24 min.", "r²SCAN+U single point (39 atoms, 24 k-points, light settings): 32 s on 4 vCPUs (AMD EPYC).", "r²SCAN+U relaxation (39 atoms, 24 k-points, spin-polarised, 5 steps): 27 s on 16 vCPUs (AMD EPYC).", "r²SCAN+U single point with band energies, 3 runs (39 atoms, 80 k-points, spin-polarised): from 42 s (bands at 11 k-points) to 94 s (bands at 61 k-points) on 16 vCPUs (AMD EPYC), summing to 3.5 min.", "Together these used 7.5 vCPU-hours."]}}